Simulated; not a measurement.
{"formula": "HfPdAs2", "space_group": "P4/nmm", "property": "orbital make-up of the electronic states", "method": {"name": "r²SCAN, with Löwdin's projections of the states", "program": "our DFT code", "known_error": "In our tests on 61 crystals, our DFT code and VASP agreed within 0.05 eV on a centre and 1 point on a share nine times in ten, but another choice of orbitals often changes a share by 10 to 60% of itself, and typically moves a centre by 0.1 eV, or by 0.3 for an early metal's d and 0.7 for a metal's p."}, "notes": ["Our DFT code projects the states on free atoms' orbitals, made orthogonal by Löwdin's method, and our own script averages over energy, so counts and shares are approximate.", "A shell's centre is the mean energy of the middle 80% of its filled states, over all its element's atoms, and its marks are the means around their 10% and 90% points. Its count includes its share of the bonds, so a formally empty shell has one too.", "Energies are from the Fermi level, and states are counted down to −12 eV, or −17 for Hf 5d, As 4s and As 4p. A shell may have gaps between its marks, so its centre is a mean and needn't be a level. Weight in a distant band can pull a mark far out, and the centre too.", "Densities of states are of both spins, and are converged to about 5%, except beside narrow peaks and in dips. Those at the Fermi level are averaged over about 0.1 eV, so beside a steep edge they take in its tail.", "The rest of the states lies in shells that aren't named, such as most elements' outer s, or in no orbital, as between the atoms. Most metals' empty p shells aren't projected on, so their neighbours' counts and shares take in part of that weight.", "These states are calculated without spin–orbit coupling, which would split Hf 5d."], "values": {"filled_shells": {"Hf 5d": {"electrons_per_atom": 3.0, "centre_eV": -3.3, "lower_mark_eV": null, "upper_mark_eV": -0.5}, "Pd 4d": {"electrons_per_atom": 9.3, "centre_eV": -3.18, "lower_mark_eV": -5.3, "upper_mark_eV": -1.0}, "As 4s": {"electrons_per_atom": 1.6, "centre_eV": -11.56, "lower_mark_eV": -13.6, "upper_mark_eV": -5.4}, "As 4p": {"electrons_per_atom": 3.5, "centre_eV": -4.12, "lower_mark_eV": -7.3, "upper_mark_eV": -1.0}}, "states_at_the_fermi_level_per_eV_per_atom": 0.6, "mean_states_per_eV_per_atom_in_ranges_from_the_fermi_level": {"−1.5 to 0 eV": 0.56, "−0.3 to 0 eV": 0.75, "0 to 0.3 eV": 0.3, "0 to 1.5 eV": 0.28}, "shares_at_the_fermi_level_percent": {"Pd 4d": 41, "As 4p": 33, "Hf 5d": 19, "As 4s": 2, "the rest": 4}, "states_at_the_fermi_level_per_eV_per_atom_of_its_element": {"Hf 5d": 0.46, "Pd 4d": 0.99, "As 4s": 0.029, "As 4p": 0.4}}, "structure": {"origin_choice": 2, "cell": {"a": 3.875, "c": 9.24}, "sites": [["Hf", "2c", 0.25, 0.25, 0.2719], ["Pd", "2a", 0.75, 0.25, 0], ["As", "2b", 0.75, 0.25, 0.5], ["As", "2c", 0.25, 0.25, 0.8119]], "relaxed_in": "r²SCAN", "starting_structure": "a calculated one from the Alexandria database"}, "ground_state": {"method": "r²SCAN", "program": "our DFT code", "energy_above_hull_meV_per_atom": 96, "magnetic_order": "none"}, "notes_on_the_results": {"notes": ["Part of Hf 5d lies far down, among the s bands, which pull its lower mark down to −9.4 eV, so that isn't given as a value.", "Within 1.5 eV of the Fermi level the density of states, per eV and atom and averaged over about 0.1 eV, is highest (0.79) at −0.10 eV. Within 1.5 eV of the Fermi level it is lowest (0.16) at +0.55 eV."]}, "run_times": {"this_property": ["Our DFT code, r²SCAN single point with density of states (8 atoms, 324 k-points, 2,023-point k-mesh for the density of states): 58 s on 4 vCPUs (Intel Xeon)."]}}